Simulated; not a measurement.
{"formula": "Sr2VMoO6", "space_group": "Fmm2", "property": "band gap and magnetic moments under pressure", "method": {"name": "r²SCAN+U (U = 1 eV on V and 2.7 eV on Mo), from cells of slightly less and more volume with the shape and atoms relaxed, at 0 K", "program": "our DFT code", "known_error": "In our tests of r²SCAN on nine mostly stiff crystals without moments, the gap's dE/d ln V was on average 1.0 eV from the measured one and its dE/dP 7 meV per GPa, though a soft crystal's error per GPa can be many times that, and those tests say nothing of a magnet's slopes."}, "notes": ["The remaining notes are on the crystal's structure and ground state.", "In r²SCAN+U, our DFT code puts Mo₂O₃, of which our lists have no measured sample, 0.2 eV per Mo below a mixture of Mo and MoO₂, with the metal at its fitted energy. VASP, whose U acts on other orbitals, puts it 0.1 eV above. So the energy of a reaction in which trivalent Mo changes its valence is unsure by a few tenths of an eV per Mo, which can bear on the energy above the hull.", "The gap in r²SCAN+U may be too narrow, but a U on Mo or W can also open a gap in a crystal that is really a metal.", "r²SCAN+U can choose the wrong magnetic order, or give one to a crystal that really has none."], "caution": "Some of these results are doubtful; see the notes after them.", "structure": {"cell": {"a": 7.863, "b": 7.872, "c": 15.805}, "sites": [["Sr", "8b", 0.25, 0.25, 0], ["Sr", "8b", 0.25, 0.25, 0.2316], ["V", "4a", 0, 0, 0.1153], ["V", "4a", 0, 0, 0.6158], ["Mo", "4a", 0, 0, 0.3657], ["Mo", "4a", 0, 0, 0.8658], ["O", "4a", 0, 0, 0.2399], ["O", "4a", 0, 0, 0.4915], ["O", "4a", 0, 0, 0.7402], ["O", "4a", 0, 0, 0.9917], ["O", "8c", 0, 0.2487, 0.1156], ["O", "8c", 0, 0.249, 0.3659], ["O", "8d", 0.2388, 0, 0.6161], ["O", "8d", 0.2415, 0, 0.8655]], "relaxed_in": "r²SCAN+U (U = 1 eV on V and 2.7 eV on Mo)", "starting_structure": "a calculated one from the Materials Project"}, "values": {"gap_slope_with_pressure_meV_per_GPa": -15.1, "gap_slope_with_log_volume_eV": 2.66, "least_direct_gap_slope_with_log_volume_eV": 2.42, "log_moment_slope_with_log_volume": 0.61, "hydrostatic_bulk_modulus_GPa": 176}, "ground_state": {"method": "r²SCAN+U", "program": "our DFT code", "energy_above_hull_meV_per_atom": 16, "band_gap_eV": 0.76, "magnetic_order": "antiferromagnetic"}, "notes_on_the_results": {"notes": ["With 2% less and more volume (steps of 0.02 in ln V), and the shape and atoms relaxed, in the same magnetic order, the pressure changes by +3.68 and −3.36 GPa, which is a bulk modulus of 176 GPa. Each 1% of volume changes a by 0.31%, b by 0.33% and c by 0.36%.", "The r²SCAN+U gap changes by −50 meV when squeezed and by +56 meV when stretched, so dE/d ln V is 2.66 eV and dE/dP is −15.1 meV per GPa.", "The least direct gap changes by −45 meV when squeezed and by +52 meV when stretched, so its dE/d ln V is 2.42 eV and its dE/dP is −13.8 meV per GPa.", "The integral of the spin density's size, which is 0.28 μB per atom, changes by −1.22% when squeezed and by +1.20% when stretched, so d ln m/d ln V is 0.61.", "Its elastic constants didn't settle whether the structure is mechanically stable, and these results are for it with its symmetry kept.", "The remaining notes are on the crystal's structure and ground state.", "Another structure of this formula, one built by analogy with a form of Sr₂MnMoO₆, in space group I4/m, lies 8 meV per atom below the crystal.", "The lowest calculated mixture of competing phases rests on the fitted energy of Mo, with which that metal's compounds are usually off by 0.1 eV for each of its atoms, and seldom by over 0.3. Alloys and other metal-rich compounds of Mo are left out in r²SCAN+U, and one of them might lower the mixture."]}, "run_times": {"this_property": ["Our DFT code, r²SCAN+U relaxation in a fixed cell, 6 runs (40 atoms, 90 k-points, spin-polarised): from 67 s (2 steps) to 3.1 min (6 steps) on 16 vCPUs (AMD EPYC), summing to 13 min.", "Our DFT code, r²SCAN+U single point with band energies, 3 runs (40 atoms, 90 k-points, bands at 25 k-points, spin-polarised): 62 s to 1.7 min each on 16 vCPUs (AMD EPYC), summing to 4.0 min.", "Together these used 4.5 vCPU-hours."]}}